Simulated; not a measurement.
{"formula": "TmPdGa2", "space_group": "Cmcm", "property": "Bader charges", "method": {"name": "r²SCAN, with Bader's analysis of the density", "program": "our DFT code", "known_error": "In our tests on ten compounds of lanthanides with 4f in the core, our DFT code's charge on the lanthanide was 0.03 to 0.08 e higher than VASP's, and no other element's differed by more."}, "notes": ["A Bader charge is not an oxidation state: in a salt it's usually smaller, and in an alloy it also counts how the atoms share the space.", "Our own script averages the atoms' charges, and gives any maximum of the density on a bond between two like atoms of a non-metal or metalloid to those atoms.", "Electrons between the atoms, as in an electride, count as an atom's unless the density has a maximum there.", "The remaining notes are on the crystal's structure and ground state.", "Tm is calculated as trivalent, with its 4f electrons held in the core, so their moment and levels are left out. Its PAW file is pslibrary's, regenerated with an added f projector that was set by agreement with VASP."], "values": {"mean_charges_e": {"Tm": 1.61, "Pd": -1.18, "Ga": -0.22}, "mean_basin_volumes_Å3": {"Tm": 15.5, "Pd": 21.0, "Ga": 17.3}}, "structure": {"cell": {"a": 4.36, "b": 9.983, "c": 6.539}, "sites": [["Tm", "4c", 0, 0.0874, 0.25], ["Pd", "4c", 0, 0.7987, 0.25], ["Ga", "8f", 0, 0.3726, 0.0535]], "relaxed_in": "r²SCAN", "starting_structure": "a measured one from the Crystallography Open Database"}, "ground_state": {"method": "r²SCAN", "program": "our DFT code", "energy_above_hull_meV_per_atom": 0, "magnetic_order_without_4f_moments": "none"}, "run_times": {"this_property": ["Our DFT code, r²SCAN single point with Bader charges (8 atoms, 600 k-points): 32 s on 4 vCPUs (AMD EPYC)."]}}